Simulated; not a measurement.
{"formula": "C6H10CuN8O6", "space_group": "P-1", "property": "band gap and magnetic moments under pressure", "method": {"name": "r²SCAN+rVV10, from cells of slightly less and more volume with the shape and atoms relaxed, at 0 K", "program": "dft", "known_error": "In our tests of r²SCAN on nine mostly stiff crystals without moments, the gap's dE/d ln V was on average 1.0 eV from the measured one and its dE/dP 7 meV per GPa, though a soft crystal's error per GPa can be many times that, and those tests say nothing of a magnet's slopes."}, "notes": ["Its molecules, chains or layers are only weakly bound to one another, so the modulus, and any slope per GPa, is rough.", "The remaining notes are on the crystal's structure and ground state.", "Without a U, the gap in r²SCAN+rVV10 of a compound with moments on an open d shell can be several times too narrow.", "r²SCAN+rVV10 can choose the wrong magnetic order, or give one to a crystal that really has none."], "caution": "Some of these results are doubtful; see the notes after them.", "structure": {"cell": {"a": 4.875, "b": 6.698, "c": 9.088, "alpha": 91.75, "beta": 96.91, "gamma": 109.06}, "sites": [["Cu", "1a", 0, 0, 0], ["C", "2i", 0.1068, 0.3029, 0.5325], ["C", "2i", 0.2033, 0.9287, 0.3096], ["C", "2i", 0.2848, 0.2734, 0.788], ["O", "2i", 0.1433, 0.3738, 0.41], ["O", "2i", 0.4465, 0.0588, 0.2989], ["O", "2i", 0.4905, 0.3298, 0.89], ["N", "2i", 0.0204, 0.1305, 0.8037], ["N", "2i", 0.0412, 0.7401, 0.9092], ["N", "2i", 0.1533, 0.8389, 0.4436], ["N", "2i", 0.3203, 0.3574, 0.6515], ["H", "2i", 0.0726, 0.7476, 0.8006], ["H", "2i", 0.1444, 0.3856, 0.0856], ["H", "2i", 0.2153, 0.713, 0.9686], ["H", "2i", 0.3158, 0.8805, 0.5351], ["H", "2i", 0.5212, 0.4635, 0.6367]], "relaxed_in": "r²SCAN+rVV10", "starting_structure": "a measured one from the Crystallography Open Database"}, "values": {"gap_slope_with_pressure_meV_per_GPa": 9.7, "gap_slope_with_log_volume_eV": -0.17, "least_direct_gap_slope_with_log_volume_eV": -0.1, "log_moment_slope_with_log_volume": null, "hydrostatic_bulk_modulus_GPa": 17.4}, "ground_state": {"method": "r²SCAN+rVV10", "program": "dft", "energy_above_hull_meV_per_atom": 8, "band_gap_eV": 1.82, "magnetic_order": "ferromagnetic", "kind_of_order_is_decided_in_this_method": false}, "notes_on_the_results": {"notes": ["With 2% less and more volume (steps of 0.02 in ln V), and the shape and atoms relaxed, in the same magnetic order, the pressure changes by +0.38 and −0.32 GPa, which is a bulk modulus of 17.4 GPa. Each 1% of volume changes a by 0.33%, b by 0.77% and c by 0.02%, and the angles too.", "The r²SCAN+rVV10 gap changes by +4 meV when squeezed and by −3 meV when stretched, so dE/d ln V is −0.17 eV and dE/dP is 9.7 meV per GPa.", "The least direct gap changes by +1 meV when squeezed and by −3 meV when stretched, so its dE/d ln V is −0.10 eV and its dE/dP is 5.7 meV per GPa. The two sides differ, so that slope is rough.", "The moments are too weak for a slope, at 0.038 μB per atom. From the squeezed cell to the stretched one, the integral of the spin density's size is 0.037, 0.038 and 0.038 μB per atom.", "A slope of under 1 eV in the volume is within the method's error, so even its sign is unsure.", "The remaining notes are on the crystal's structure and ground state.", "Its volume ends 6% smaller than in the measured structure from which it began. The calculation leaves out thermal and zero-point expansion.", "The magnetic order is undecided, since the lowest states are too close to rank with confidence.", "The gap depends on the order: in r²SCAN+rVV10 and on the same k-points, another state, with opposed spins and no net moment, has a gap that is 0.07 eV wider."]}, "run_times": {"this_property": ["r²SCAN+rVV10 relaxation in a fixed cell, 11 runs (31 atoms, 140 k-points, spin-polarised): from 21 s (3 steps) to 1.8 min (6 steps) on 16 vCPUs, summing to 11 min.", "r²SCAN+rVV10 single point with band energies, 3 runs (31 atoms, 140 k-points, bands at 66 k-points, spin-polarised): 28 to 80 s each on 16 vCPUs (Intel Xeon), summing to 2.5 min.", "Together these used 3.6 vCPU-hours."]}}